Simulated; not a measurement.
{"formula": "MgZn3Se4", "space_group": "P-43m", "property": "a dopant's or impurity's charge states, levels and formation energy", "of": {"defect": "Al on Mg's site"}, "series": ["Guests on Mg's site in MgZn3Se4 (P-43m)", "Al on Mg's site in different crystals"], "results": {"r²SCAN": {"method": {"name": "r²SCAN supercell at one k-point, searched from several starting structures in PBEsol, corrected for its size, and set against HSE06's band edges, with the energies of the states that are stable or nearly so from a larger supercell of 96 atoms", "program": "VASP 6.6.1 for the supercells and the alignment of the band edges, and our DFT code for the host's permittivities, gap in HSE06 and competing phases, with our own scripts for the search, the relaxations and the size correction", "known_error": "As it's run here, 16 levels of single donors were 0.12 eV from measured ones on average, or 39% of their mean depth. It gave no value for 4 more, which may be the harder ones. The tests of the method as it's run here weren't blind: the calculation, and our rules for which values count, were refined after results on those cases had been seen, though nothing was fitted to them. With earlier builds and no larger supercell, a blind test missed our pass mark on 20 donors, whose depths were 0.15 eV from measured ones on average (75% of the mean depth). Formation energies were checked only for 8 interstitial 3d metals in Si, and were 0.43 eV (16%) from measured ones on average, and mostly too low.", "formation_energies": "They are VASP's, all lowered by 0.03 eV, which is our DFT code's difference from it on single points at a charge of +1, each with its own elements. That is because VASP's PAW files here are lighter."}, "values": {"host_band_gap_in_HSE06_eV": 2.64, "stable_charges": [1, 0], "transition_levels": [{"charges": "+1/0", "rests_on": "a hydrogen-like model with r²SCAN's band mass", "above_valence_band_eV": 2.61, "below_conduction_band_eV": 0.03, "kind": "shallow donor"}], "formation_energy_with_fermi_level_at_valence_band_top_eV": {"+1": -1.88, "0": 0.73}, "formation_energy_with_fermi_level_in_mid_gap_eV": -0.56, "growth_for_these_energies": {"favours_the_defect": "most", "chemical_potentials_from_elements_at_0_K_eV": {"Al": -0.07, "Mg": -1.24}, "in_equilibrium_with": ["the phases into which the crystal would decompose, in its place", "elemental Zn", "solid ZnSe from the Materials Project", "solid ZnAl₂Se₄ from the Materials Project", "solid MgSe from the Materials Project"]}}, "bader_charges": {"method": "Bader's partition of r²SCAN's density in our DFT code, on VASP's structures and spins, in units of e. They are usually much smaller than formal charges.", "by_the_cell's_charge": {"+1": {"guest": 2.24, "atom_that_it_replaces": 1.64, "nearest_neighbours": [{"element": "Se", "count": 4, "mean_charge": -1.09, "in_the_perfect_crystal": -1.04}]}}}, "second_code": {"method": "Our DFT code repeated the stable states in r²SCAN as single points on VASP's structures and spins, with its own PAW files and its own energies of the elements. It then searched each for a lower electronic state, with the spin free and the atoms held. The structures, the band edges, any change in a larger supercell and any hydrogen-like estimate are taken from the first calculation, so those aren't checked.", "formation_energy_from_the_elements_in_mid_gap": {"VASP_eV": 0.65, "dft_eV": 0.62, "difference_as_percent": -4.9}, "search_by_charge": {"+1": "It found no state more than 0.05 eV lower."}}}, "HSE06": {"method": {"name": "HSE06 supercell at one k-point, with the atoms relaxed from where r²SCAN left them after a search in PBEsol, and corrected for its size, with r²SCAN's changes of energy in a larger supercell of 96 atoms", "program": "Our DFT code, after the semilocal runs in VASP 6.6.1, with our own scripts for the search, the relaxations and the size correction", "known_error": "As it's run here, 19 levels of single donors were 0.10 eV from measured ones on average, or 32% of their mean depth. It gave no value for 1 more, which may be the harder ones. The tests of the method as it's run here weren't blind: the calculation, and our rules for which values count, were refined after results on those cases had been seen, though nothing was fitted to them. With an earlier build of VASP, no larger supercell and the atoms held, a blind test missed our pass mark on 20 donors, whose depths were 0.13 eV from measured ones on average (59% of the mean depth)."}, "values": {"host_band_gap_eV": 2.64, "stable_charges": [1, 0], "transition_levels": [{"charges": "+1/0", "rests_on": "a hydrogen-like model with r²SCAN's band mass", "above_valence_band_eV": 2.61, "below_conduction_band_eV": 0.03, "kind": "shallow donor"}]}}, "DD-RSH-CAM": {"method": {"name": "DD-RSH-CAM supercell at one k-point, with the atoms relaxed from where r²SCAN left them after a search in PBEsol, and corrected for its size, with r²SCAN's changes of energy in a larger supercell of 96 atoms", "program": "Our DFT code, after the semilocal runs in VASP 6.6.1, with our own scripts for the search, the relaxations and the size correction", "known_error": "As it's run here, 20 levels of single donors were 0.15 eV from measured ones on average, or 50% of their mean depth, and mostly too deep. The tests of the method as it's run here weren't blind: the calculation, and our rules for which values count, were refined after results on those cases had been seen, though nothing was fitted to them. With an earlier build of VASP, no larger supercell and the atoms held, a blind test missed our pass mark on 17 donors, whose depths were 0.19 eV from measured ones on average (79% of the mean depth)."}, "values": {"host_band_gap_eV": 3.37, "stable_charges": [1, 0], "transition_levels": [{"charges": "+1/0", "rests_on": "a hydrogen-like model with r²SCAN's band mass", "above_valence_band_eV": 3.34, "below_conduction_band_eV": 0.03, "kind": "shallow donor"}]}}}, "agreement": "The functionals r²SCAN, HSE06 and DD-RSH-CAM agree that this defect can turn positive (a donor level), and that it is stable at a charge of +1 and 0. A level counts here however deep it is, and needn't dope the crystal. The one level that can be compared is (+1/0): r²SCAN, HSE06 and DD-RSH-CAM make it shallow by the same hydrogen-like model, and differ by under 1% of the gap. These results aren't independent: the hybrids start from r²SCAN's structures and spins, or from each other's, and try no other charge, and r²SCAN takes HSE06's band edges.", "formation_energy_from_the_elements_in_mid_gap": {"about": "The guest comes from its element at 0 K, and any atom that it replaces returns to its own, so no compound limits their chemical potentials. The Fermi level is in the middle of HSE06's gap, and each method has its own lowest charge there. The elements have r²SCAN's structures and magnetic orders in each method, but for weak moments and moves worth under 0.05 eV, and any change that r²SCAN found in a larger supercell is added in each. Unless it's noted otherwise, the r²SCAN and rev-vdW-DF2 values are VASP's, shifted by our DFT code's difference from it on single points in r²SCAN. The HSE06 value comes from the same code and supercells as its levels, with no dispersion forces. The rev-vdW-DF2 value comes from single points in VASP on r²SCAN's structures and spins, at each charge within 0.5 eV of the lowest in r²SCAN. HSE06's and rev-vdW-DF2's formation energies haven't been checked against measurements.", "r²SCAN": {"program": "VASP, shifted towards our DFT code", "charge": 1, "energy_eV": 0.62}, "HSE06": {"program": "our DFT code", "charge": 1, "energy_eV": 0.47, "by_charge_with_fermi_level_at_valence_band_top_eV": {"+1": -0.84}}, "rev-vdW-DF2": {"program": "VASP, shifted towards our DFT code", "charge": 1, "energy_eV": 0.48}, "agreement": {"on_the_sign": "they agree", "spread_eV": 0.15, "spread_as_percent_of_the_mean_size": 29}}, "explaining_quantities": {"about": "These are for the first supercell, and the charges that came out stable, except those whose energy is only an estimate. Each functional relaxes from the last one's structure, and stops once it's predicted to gain under 8 meV more (16 in r²SCAN, after its first step), so distances may be a few hundredths of an Å off its own minimum, or still the last one's. One k-point can split bonds that should be equal, by as much as 6% for a soft centre in a narrow gap, and so a splitting of that size doesn't show a real distortion. A guest's move off its site may be false too. Orbitals are Kohn–Sham ones at the supercell's one k-point, which misses the band edges, and count from that functional's own valence-band top with no correction for the cell's charge, so they aren't transition levels. The nearest atoms needn't all be bonded.", "host_band_edges_on_r²SCAN's_structure_with_the_mean_potentials_aligned": {"r²SCAN": {"valence_band_top_eV": 0.0, "conduction_band_bottom_eV": 2.12}, "HSE06": {"valence_band_top_eV": -0.35, "conduction_band_bottom_eV": 2.29}}, "host_static_permittivity_in_r²SCAN_principal_values": [8.8, 8.8, 8.8], "r²SCAN": {"moments_and_shares": "within VASP's atomic spheres", "nearest_atoms_of_the_replaced_atom_Å": {"Se": [2.54, 2.54, 2.54, 2.54]}, "by_charge": {"+1": {"no_atom_moved_in_this_functional": true, "nearest_atoms_Å": {"Se": [2.42, 2.42, 2.42, 2.43]}, "guest_off_its_site_Å": 0.02, "largest_move_of_a_host_atom_Å": 0.13, "the_cell's_moment_μB": 0, "highest_filled_orbital": {"eV": -0.47, "percent_on_the_guest": 0}, "lowest_empty_orbital": {"eV": 3.43, "percent_on_the_guest": 4}}}}, "HSE06": {"moments_and_shares": "Hirshfeld's and Voronoi's, in our DFT code", "nearest_atoms_of_the_replaced_atom_Å": {"Se": [2.54, 2.54, 2.54, 2.54]}, "by_charge": {"+1": {"nearest_atoms_Å": {"Se": [2.41, 2.41, 2.41, 2.41]}, "guest_off_its_site_Å": 0.0, "largest_move_of_a_host_atom_Å": 0.14, "the_cell's_moment_μB": 0, "highest_filled_orbital": {"eV": -0.5, "percent_on_the_guest": 0}, "lowest_empty_orbital": {"eV": 4.01, "percent_on_the_guest": 6}}}}, "DD-RSH-CAM": {"moments_and_shares": "Hirshfeld's and Voronoi's, in our DFT code", "nearest_atoms_of_the_replaced_atom_Å": {"Se": [2.53, 2.53, 2.53, 2.53]}, "by_charge": {"+1": {"no_atom_moved_in_this_functional": true, "nearest_atoms_Å": {"Se": [2.4, 2.41, 2.41, 2.41]}, "guest_off_its_site_Å": 0.02, "largest_move_of_a_host_atom_Å": 0.13, "the_cell's_moment_μB": 0, "highest_filled_orbital": {"eV": -0.49, "percent_on_the_guest": 0}, "lowest_empty_orbital": {"eV": 4.72, "percent_on_the_guest": 6}}}}}, "structure": {"host": {"relaxed_in": "r²SCAN", "relaxed_by": "our DFT code", "cell": {"a": 5.738}, "sites": [["Mg", "1a", 0, 0, 0], ["Zn", "3c", 0, 0.5, 0.5], ["Se", "4e", 0.2562, 0.2562, 0.2562]], "starting_structure": "an ordered model of a disordered alloy, made by putting other elements into a structure from the Materials Project or the Crystallography Open Database and relaxing it with the learned potential PET-OMat"}, "defect_in_r²SCAN": {"supercell_vectors_Å": [[-5.738, -5.738, 5.738], [-5.738, 5.738, 5.738], [-5.738, 0.0, -11.475]], "the_16_nearest_atoms_from_the_guest_by_charge_Å": {"+1": [["Se", 1.4, 1.38, 1.4], ["Se", -1.4, -1.4, 1.39], ["Se", -1.4, 1.39, -1.4], ["Se", 1.4, -1.4, -1.4], ["Zn", 2.87, 2.84, -0.04], ["Zn", -2.87, 2.84, 0.03], ["Zn", -0.04, 2.85, 2.87], ["Zn", 0.05, -2.87, 2.85], ["Zn", 0.04, 2.85, -2.88], ["Zn", 2.86, -2.87, 0.04], ["Zn", -2.87, 0.03, 2.87], ["Zn", -0.04, -2.87, -2.86], ["Zn", -2.86, -2.88, -0.06], ["Zn", 2.88, -0.07, 2.86], ["Zn", -2.87, -0.07, -2.87], ["Zn", 2.87, 0.03, -2.88]]}}}, "notes": {"on all the methods": ["Charges from +1 to −1 were calculated, in a supercell of 48 atoms whose images lie 9.9 Å apart. There, at one mean-value k-point, away from Γ, VASP relaxed 19 defect structures with PBEsol, and then, with r²SCAN, the best at each charge that the defect held. A relaxation stops, often at its first step in the second functional, once it is predicted to gain under 4 meV more in the first or 8 meV in the second (16 after its first step), and that gain is counted. One that runs out of steps may have up to 50 meV left. The size correction (after Kumagai and Oba) uses a static permittivity of 8.8. Of the structures in PBEsol, 4 began from random distortions, at a charge of +1. Where PBEsol left other forms near the best there, the lowest few were relaxed in r²SCAN too. Last, three in PBEsol began from the best structure of a nearby charge. That stage found no clearly lower state that is counted.", "Only the nearest neighbours are listed, so longer bonds may be left out.", "Every value leaves out spin–orbit coupling, which in r²SCAN narrows the host's gap by 0.12 eV (6%).", "The host was relaxed with its symmetry kept. On a coarser k-mesh that both codes took, VASP's gap with the supercell's PAW files differs from our DFT code's in HSE06 by −0.017 eV (−0.7%), and in DD-RSH-CAM by −0.040 eV (−1.2%).", "DD-RSH-CAM's share of exact exchange comes from the electronic permittivity in r²SCAN, and wasn't made self-consistent. Fitted to the screening in the random-phase approximation on r²SCAN's bands, its inverse range is 1.21 Å⁻¹.", "The search can still miss a lower structure. In 91 settled defects of a random sample, twelve further random starting structures at each charge that they held lowered the least energy at some Fermi level by over 0.1 eV in 11, in r²SCAN's first supercell. The median of those falls was 0.4 eV (17% of the gap), and the largest 1.9 eV. Counting unstable charges too, 27 of 424 states fell by over 0.1 eV. This record's values include no such further random structures.", "To scale any error here, 0.1 eV is 3.8% of this crystal's gap in HSE06. The tests and other runs of ours that the methods' notes cite mostly used earlier builds of the programs."], "on r²SCAN": ["Aligned by the mean electrostatic potential, HSE06's valence-band top lies 0.35 eV below r²SCAN's, and its conduction-band bottom 0.17 eV above r²SCAN's, whose gap is 2.12 eV with the supercell's settings. Unless it is said below, a deep level stays put while those edges move, so its depth changes by that edge's shift.", "With r²SCAN, VASP also relaxed the states that are stable or nearly so in a larger supercell, of 96 atoms whose images lie 14.1 Å apart, and corrected them likewise. That changed their energies by 0.00 eV at +1. The results include those changes, while the structures are the first cell's. Any other charge takes the change of the nearest one that was repeated. Counting from the valence-band top, the first cell alone gave (+1/0) shallow, about 0.028 eV from the conduction-band bottom by a hydrogen-like model.", "The level (+1/0) is shallow: no deeper state of its electron was found by a search that began in PBEsol, and a hydrogen-like model with a calculated band mass of 0.16 free-electron masses binds it by roughly 0.028 eV.", "At a charge of +1, it has 4 Se at 2.42 Å, where Mg had 4 Se at 2.55 Å.", "These energies put the crystal 14 meV per atom above its competing phases of other formulas, which is within the functional's error, so it is taken as level with them, which narrows the chemical potentials' range or fixes them.", "With the Fermi level at the valence-band top, the formation energy is 4.34 eV at a charge of −1. By these runs that charge is never stable, and in a larger cell the defect may not keep it.", "With the Fermi level less than 1.88 eV above the valence-band top its energy is below zero, so it would form until it had pushed the Fermi level back.", "HSE06 often makes so wide a gap too narrow, by a few tenths of an eV or, in the widest, by over 2 eV, so levels may lie further from one edge or both than is given, and one just inside the true gap may be missed. The edges' error also passes into the formation energies of charged states, and of those with a shallow or localised carrier.", "The chemical potentials rest on energies at 0 K in r²SCAN, by our DFT code, of the elements, the host and any competing phases, each relaxed within its symmetry and searched for lower magnetic states in small cells. Those phases were picked from lists of known and predicted crystals by earlier calculations and learned potentials' estimates, so one may have been missed. Unmeasured cells that seem to be only the host with a little of the guest weren't counted."], "on HSE06": ["Our DFT code then relaxed the perfect cell and four of the defect's structures in HSE06, on the same lattice. The perfect cell's atoms hardly moved. The valence-band top and the gap of 2.64 eV are HSE06's by our DFT code for the crystal's own cell, whose atoms were relaxed likewise, but on a k-mesh and with its symmetry kept. That hardly changed the gap.", "At each structure's end our DFT code searched for a lower electronic state, with the net spin free. The atoms were held in that search, so it can miss a state that is lower only once they have moved. For the states that count it found none more than 0.03 eV lower.", "With r²SCAN, VASP also relaxed the states that are stable or nearly so in a larger supercell, of 96 atoms whose images lie 14.1 Å apart, and corrected them likewise. That changed their energies by 0.00 eV at +1. HSE06 wasn't run in that cell, and its energies at those charges are given the same changes. Any other charge takes the change of the nearest one that was repeated.", "As the Fermi level rises through the gap, the defect's charge goes from +1 to 0. (+1/0) is shallow: no deeper state of its electron was found, and a hydrogen-like model with a calculated band mass of 0.16 free-electron masses binds it by roughly 0.028 eV. No negative state was found to be stable in the gap.", "Counting from the valence-band top, the study from r²SCAN's energies, in the same gap, has (+1/0) shallow, about 0.028 eV from the conduction-band bottom by a hydrogen-like model.", "At a charge of +1, it has 4 Se at 2.41 Å, where Mg had 4 Se at 2.55 Å.", "The defect's own relaxation in HSE06 gained 0.00 eV at +1, 0.01 eV at 0 and 0.01 eV at −1.", "A shallow level's depth isn't the hybrid's own, since the model takes the mass and permittivity that the study in r²SCAN used. HSE06 often makes so wide a gap too narrow, by a few tenths of an eV or, in the widest, by over 2 eV, so levels may lie further from one edge or both than is given, and one just inside the true gap may be missed."], "on DD-RSH-CAM": ["Our DFT code then relaxed the perfect cell and four of the defect's structures in DD-RSH-CAM, on the same lattice. The perfect cell's atoms moved by up to 0.02 Å, which gained 0.03 eV, and the defect's structures were given the same moves beforehand. The valence-band top and the gap of 3.37 eV are DD-RSH-CAM's by our DFT code for the crystal's own cell, whose atoms were relaxed likewise, but on a k-mesh and with its symmetry kept. That widened the gap by 0.01 eV. DD-RSH-CAM's share of exact exchange falls from 100% at short range to 17% at long range, which is the inverse of the crystal's electronic permittivity, and is half way between at 0.4 Å.", "At each structure's end our DFT code searched for a lower electronic state, with the net spin free. The atoms were held in that search, so it can miss a state that is lower only once they have moved. For the states that count it found none more than 0.03 eV lower.", "With r²SCAN, VASP also relaxed the states that are stable or nearly so in a larger supercell, of 96 atoms whose images lie 14.1 Å apart, and corrected them likewise. That changed their energies by 0.00 eV at +1. DD-RSH-CAM wasn't run in that cell, and its energies at those charges are given the same changes. Any other charge takes the change of the nearest one that was repeated.", "As the Fermi level rises through the gap, the defect's charge goes from +1 to 0. (+1/0) is shallow: no deeper state of its electron was found, and a hydrogen-like model with a calculated band mass of 0.16 free-electron masses binds it by roughly 0.028 eV. No negative state was found to be stable in the gap (though the crossing (+1/−1) lies only 0.32 eV inside the conduction band).", "Counting from the valence-band top, the study from r²SCAN's energies, in HSE06's gap of 2.6 eV, has (+1/0) shallow, about 0.028 eV from the conduction-band bottom by a hydrogen-like model.", "At a charge of +1, it has 4 Se at 2.41 Å, where Mg had 4 Se at 2.53 Å.", "At a charge of −1 it can rearrange, but the best such structure that was found misses being stable by 0.66 eV where it comes nearest: it has 4 Se at 2.46 to 2.82 Å and 1 Zn at 2.49 Å, where Mg had 4 Se at 2.53 Å, and lies 0.7 Å off the site, and one Zn atom has moved 1.3 Å towards the defect's site.", "The defect's own relaxation in DD-RSH-CAM gained 0.00 eV at +1, 0.24 eV at 0 and 0.04 eV at −1.", "A shallow level's depth isn't the hybrid's own, since the model takes the mass and permittivity that the study in r²SCAN used."]}, "run_times": ["HSE06 single point, with a search for lower states, in our DFT code (48 atoms): 113 s on 8 vCPUs (AMD EPYC).", "HSE06 relaxation, with a search for lower states, in our DFT code, 5 runs (48 atoms): 54 to 662 s each on 8 vCPUs (AMD EPYC, Intel Xeon).", "HSE06 band edges of the host in our DFT code (8 atoms): 8 s on 16 vCPUs (AMD EPYC).", "HSE06 relaxation of the host's own cell in our DFT code (8 atoms): 14 s on 8 vCPUs (AMD EPYC).", "HSE06 band edges of the host in our DFT code (8 atoms): 13 s on 8 vCPUs (AMD EPYC).", "DD-RSH-CAM single point, with a search for lower states, in our DFT code (48 atoms): 151 s on 8 vCPUs (AMD EPYC).", "DD-RSH-CAM relaxation, with a search for lower states, in our DFT code, 5 runs (48 atoms): 108 to 923 s each on 8 vCPUs (AMD EPYC).", "DD-RSH-CAM band edges of the host in our DFT code (8 atoms): 13 s on 16 vCPUs (AMD EPYC).", "DD-RSH-CAM relaxation of the host's own cell in our DFT code (8 atoms): 32 s on 8 vCPUs (Intel Xeon).", "DD-RSH-CAM band edges of the host in our DFT code (8 atoms): 18 s on 8 vCPUs (Intel Xeon).", "HSE06 single point of a reference in our DFT code, 2 runs (1 to 2 atoms): 11 to 17 s each on 8 vCPUs (AMD EPYC).", "r²SCAN single point, with a search for lower states, in our DFT code, 2 runs (48 atoms): 40 to 43 s each on 8 vCPUs (AMD EPYC).", "r²SCAN single point of a reference in our DFT code, 2 runs (1 to 2 atoms): 3 s each on 8 vCPUs (AMD EPYC)."]}